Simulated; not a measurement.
{"formula": "Sc3MgCu4", "space_group": "R-3m", "property": "optical response and colour of a metal", "method": {"name": "r²SCAN", "program": "dft", "known_error": "In our tests on 21 metals, its reflectance near 633 nm missed the measured one by 4 percentage points in the median, but by 19 to 28 in copper, TiN and AuAl₂, and in an earlier test by 38 in VN."}, "notes": ["The spectrum is that of independent particles, without local fields or spin–orbit coupling. The free electrons' damping isn't calculated, but taken as 0.1 eV. The transitions between bands are smeared by 0.1 eV, and their lifetimes, which would smooth peaks and dips, are left out.", "A reflectance is a flat surface's at normal incidence, and the colour is that of its mirror reflection in daylight. They and ε are means over polarisations. The film is free-standing and has that mean ε, and the sunlight is AM1.5G. The sphere is far smaller than the wavelength, and a value for a range is a mean over photon energy. The dip is the lowest clear local minimum from 390 to 750 nm, and its place is only rough.", "r²SCAN puts the filled d bands of Cu too high, so any transitions from them begin too low, in a true metal by some tenths of an eV.", "The lowest plasmon is taken as the first energy at which ε₁ rises through zero with an ε₂ under 2, or under 5 if that zero is sharp. The strongest peak of energy loss can lie far higher. Over 8 eV ε₁ often grazes zero, so the plasmon can be many eV wide, and another zero could have counted. Its energy hasn't been tested against measurement."], "structure": {"cell": {"a": 4.531, "c": 22.306}, "sites": [["Sc", "3a", 0, 0, 0], ["Sc", "6c", 0, 0, 0.2474], ["Mg", "3b", 0, 0, 0.5], ["Cu", "6c", 0, 0, 0.1236], ["Cu", "6c", 0, 0, 0.3739]], "relaxed_in": "r²SCAN", "starting_structure": "a calculated one from the Alexandria database"}, "values": {"unscreened_plasma_energy_of_free_electrons_eV": 4.47, "least_unscreened_plasma_energy_over_polarisations_eV": 4.37, "polarisation_of_plasmon_and_onset": "none, as they are those of the mean ε", "lowest_plasmon_eV": 12.88, "interband_onset_eV": null, "reflectance_percent": {"450 nm": 36, "550 nm": 42, "633 nm": 55, "650 nm": 57}, "permittivity_at_633_nm": {"ε1": -4.5, "ε2": 6.9}, "dip_in_reflectance": {"wavelength_nm": 410, "reflectance_percent": 35}, "interband_ε2": {"0.5 eV": 106, "0.75 eV": 39, "1 eV": 22, "1.25 eV": 13, "1.5 eV": 7.8, "2 eV": 6.6, "3 eV": 8.0, "5 eV": 9.3}, "plasmonic_quality_−ε1/ε2_at_633_nm": 0.65, "colour_CIELAB": {"L*": 72, "a*": 9, "b*": 9, "C*": 12}, "sunlight_absorbed_by_an_opaque_piece_percent": 36, "daylight_through_a_10_nm_film_percent": 50, "width_of_hyperbolic_range_eV": 0.0, "absorption_of_a_small_sphere_in_water_um2_per_um3": {"400 to 700 nm": 29, "700 to 1350 nm": 6.2}, "mean_interband_ε2_from_800_to_2500_nm": 31}, "ground_state": {"method": "r²SCAN", "program": "dft", "energy_above_hull_meV_per_atom": 8, "magnetic_order": "none"}, "notes_on_the_results": {"notes": ["The free electrons' plasma energy is 4.47 eV (4.5 across c and 4.4 along c). The mean ε₁ first rises through zero at 2.40 eV, but with an ε₂ of 7.0 that is too damped to count as a plasmon. The lowest zero that is sharp, or has little loss, is the plasmon at 12.88 eV.", "Up to 8 eV, the mean ε₂ of the transitions between bands has local peaks of 9.6 at 3.5 eV and 11 at 5.6 eV. It is already over 1 at 0.3 eV, the lowest energy that is looked at, so no onset is given. A clear window, in which it stays under 1 just above the plasmon, is looked for only where the plasmon lies under 5 eV.", "At 633 nm, by axis, ε is −3.2 + 7.3i across c and −7.0 + 6.1i along c. Depending on the polarisation, it reflects 49% across c and 66% along c, a contrast of 17 points.", "Between 0.5 and 5 eV, a small sphere of it in water absorbs with its most prominent peak at 4.32 eV, where its cross-section for each volume is 50 μm² per μm³ and ε is 0.05 + 7.4i for the polarisation that absorbs most. The sphere's plasmon needs ε₁ near −3.5 and a small ε₂.", "From 3.62 eV to 4.06 eV, ε₁ is negative for one polarisation and positive for another, and that is the widest of several such stretches. But to count as hyperbolic it has to be larger in size than ε₂ in both, and no such range is 0.05 eV wide. Within that stretch it comes nearest at 3.74 eV, where ε is −0.54 + 8.9i across c and 0.52 + 8.6i along c."]}, "run_times": {"this_property": ["r²SCAN single point with independent-particle optics (8 atoms, 500 k-points, 116 bands, k·p interpolation between the k-points): 74 s on 4 vCPUs (AMD EPYC)."]}}